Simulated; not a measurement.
{"formula": "Li3P", "space_group": "P6_3/mmc", "property": "point defect", "of": {"defect": "Zn on Li's site", "site": ["Li", "2b", 0, 0, 0.25]}, "method": {"name": "HSE06 supercell at one k-point, with the atoms held where r²SCAN left them after a search in PBEsol, and corrected for its size", "program": "VASP 6.6.1, with our DFT code for the band gap and the permittivities, and pydefect 0.10.1 for the correction"}, "notes": ["Charges from +1 to −1 were calculated, in a supercell of 64 atoms whose images lie 10.5 Å apart. There, at one mean-value k-point, away from Γ, VASP relaxed twelve defect structures with PBEsol, and then, with r²SCAN, the best at each charge that the defect held. A relaxation stops, often at its first step in the second functional, once it is predicted to gain under 4 meV more in the first or 8 meV in the second, and that gain is counted. One that runs out of steps may have up to 50 meV left. The size correction (after Kumagai and Oba) uses a static permittivity of 10.9 to 11.0 by axis. Of two sites it is on the one that is lowest at a charge of +1, by 0.23 eV in PBEsol. Its other charges were started only there, and on another site its levels may differ.", "Only the nearest neighbours are listed, so longer bonds may be left out.", "A shallow level's depth isn't the hybrid's own, since the model takes its mass and permittivity from the study in r²SCAN."], "caution": "Some of these results are doubtful; see the notes after them.", "structure": {"cell": {"a": 4.229, "c": 7.557}, "sites": [["Li", "2b", 0, 0, 0.25], ["Li", "4f", "1/3", "2/3", 0.5843], ["P", "2c", "1/3", "2/3", 0.25]], "relaxed_in": "r²SCAN", "starting_structure": "a measured one from the Crystallography Open Database"}, "values": {"host_band_gap_eV": 1.3, "stable_charges": [1, 0], "transition_levels": [{"charges": "+1/0", "above_valence_band_eV": 1.27, "below_conduction_band_eV": 0.04, "kind": "shallow donor"}]}, "ground_state": {"method": "r²SCAN", "program": "our DFT code", "energy_above_hull_meV_per_atom": 0, "magnetic_order": "none"}, "notes_on_the_results": {"notes": ["VASP then ran HSE06 on two of the defect's structures and on the perfect cell, with the atoms held. Those are the states that were stable in r²SCAN or might become so, and the hybrid hasn't tested any other charge. The valence-band top is the perfect cell's highest level, moved by r²SCAN's step from its k-point to the true top, and the gap of 1.3 eV is HSE06's by our DFT code.", "As the Fermi level rises through the gap, the defect's charge goes from +1 to 0. (+1/0) is shallow: no deeper state of its electron was found, and a hydrogen-like model with a calculated band mass of 0.32 free-electron masses binds it by roughly 0.036 eV. No negative state was found to be stable in the gap.", "Counting from the valence-band top, the study from r²SCAN's energies, in the same gap, has (+1/0) shallow, about 0.036 eV from the conduction-band bottom by a hydrogen-like model.", "At a charge of +1, it has 3 P at 2.36 Å and 6 Li at 2.78 Å, where Li had 3 P at 2.44 Å and 6 Li at 2.74 Å.", "In HSE06 some of the charge is in a band at a charge of 0, so that state is left out.", "At a charge of −1 the extra electrons spread widely from each of the search's usual starting structures that settled in PBEsol, whose conduction band lies too low. So four distorted starting structures were relaxed again at a k-point where that band lies 0.78 eV higher. The lowest structure that kept those electrons localised gave no such state back at the usual k-point, with its atoms held. A DX centre isn't ruled out.", "These further numbers aren't settled. A state at a charge of 0 isn't counted, since some of the charge is in a band. If it is counted, then by HSE06's own states, at +1 and 0, (+1/0) lies 0.15 eV inside the conduction band. The energy of so spread an electron depends on the cell. At its one k-point, the perfect crystal's lowest empty level lies 0.65 eV above the conduction-band bottom, and the electron gains up to 0.14 eV by exchange with itself.", "The remaining notes are on the crystal's structure and ground state.", "Learned potentials relaxed some other structures of this formula and put them higher, and DFT didn't calculate them, so one may still be lower.", "At its size, the gap in r²SCAN is typically 20 to 40% too narrow, by our tests, and can be under half the real one."], "on_the_method": {"known_error": "Twenty donors' levels were 0.13 eV from measured ones on average, but the eight deeper than 0.1 eV were 0.3 off and the worst 1.2."}}, "run_times": {"this_property": ["Our DFT code, r²SCAN single point (8 atoms, 108 k-points): 4 s on 4 vCPUs (Intel Xeon).", "Our DFT code, HSE06 single point with band energies (8 atoms, 196 k-points, bands at 2 k-points): 25 s on 16 vCPUs (Intel Xeon).", "Our DFT code, r²SCAN single point with band energies (8 atoms, 196 k-points, bands at 4 k-points): 6 s on 4 vCPUs (Intel Xeon).", "Our DFT code, r²SCAN DFPT Γ-point phonons, permittivity and Born charges with their ground state (8 atoms, 196 k-points, further k-points of its own for the field's response): 17 s on 16 vCPUs (Intel Xeon).", "pydefect, finite-size charge corrections, 13 runs: 2 to 3 s each on 4 vCPUs, summing to 33 s.", "Its runs, timed or not, include those on the perfect crystal, and the semilocal search for the defect's structures."]}}